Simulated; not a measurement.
{"film": "amorphous CaMgSi₂O₆", "guest": "Ca", "charge": "+2", "method": "Plane-wave PAW DFT in our DFT code, at Γ, in fixed periodic cells with one added atom of the guest. Many starts were proposed by a learned potential, and r²SCAN found every structure here, with a cutoff of 330 eV, coarse grids and a held total spin. Energies are single points at those structures, with a free spin and the program's search for lower electronic states, in r²SCAN, r²SCAN+rVV10 and PBEsol at 570 eV, and in HSE06 and DD-PBE0 at 510 eV. (The cutoffs are smooth, and the program's warnings quote their upper ends, 10% higher.) Another method may prefer another site, spin or path than r²SCAN's. DD-PBE0 is PBE0 with 1/ε∞ of exact exchange, here 0.38. A full shell with a wide gap was tested for a magnetic state only in r²SCAN. There is no spin–orbit coupling, and no thermal or zero-point term. A cell's highest filled and lowest empty Kohn–Sham levels are given where they lie at the guest, shifted for its images, which can put them outside the gap.", "cells": "The film is modelled by 6 periodic cells, with no surface, which were chosen from 8 for a low energy, a wide gap and few dangling bonds. First the learned potential PET-MAD-S 1.6 quenched them from the melt at a median rate of about 70 K/ps, with springs to keep hot anions from pairing. r²SCAN, in an earlier build of our DFT code, then aged each by keeping whichever of over 100 local disturbances lowered it, and r²SCAN+rVV10 relaxed it to zero stress. This record uses 2 of them.", "check_against_measurements": "This film and charge haven't been checked. In the method's main check, which it missed, singly charged ions' barriers in SiO₂ and As₂Se₃ were about a quarter too low. Six looser comparisons were from 56% too low to 31% too high, and four disputed or doubtful measurements were missed by factors of 2 to 9.", "known_errors": "Cells' barriers scatter by a median 21% of their mean. A missed chain leaves a barrier too high, and a missed site too low. Searched twice as hard from another seed, 11 barriers under 2.8 eV moved by a mean of 7% (37% at worst). Higher ones are usually too high: 11 moved by a mean of 12% (39% at worst), mostly downwards. The RPA, at r²SCAN's structures, differed from 113 full shells' barriers by a mean of 4%, and VASP's r²SCAN from 14 barriers by 1%. In cells four times as large, 9 barriers at charge +1 moved by a mean of 1.4%, and 3 other saddles weren't found again. Real films have rarer and deeper traps, and other defects, than a few small cells do.", "film_alone": {"atoms_in_a_cell": {"Ca": 11, "Mg": 11, "O": 66, "Si": 22}, "density_g_per_cm3": 2.88, "r²SCAN_permittivity_at_Γ_as_a_median_of_three_cells": {"static": 7.91, "optical": 2.63}, "gap_at_Γ_eV": {"r²SCAN": 4.8, "r²SCAN+rVV10": 4.7, "PBEsol": 4.13, "HSE06": 5.9, "DD-PBE0": 7.95}}, "definitions": "A cell's barrier is the highest top on the lowest chain of hops found that takes the guest from its lowest site to a site at least 10 Å away, and counts from the lowest site. The search, in r²SCAN, pulled the guest from the low sites in many directions, ran elastic bands between some of them, converged the saddles that mattered, and relaxed to both sides of each. The other methods were run only at the first site and r²SCAN's one or two highest tops, so they can miss their own highest. It's that atom's own barrier, with no field and no other defect. The charge is the whole cell's, and the barrier has no correction for its images. The film's strain energy is that of its atoms as they stand, with the guest taken away, over the untouched film. Its lasting change compares the last site with the first, each emptied and relaxed. Two of the film's atoms count as bonded up to 0.33 Å over their covalent radii's sum, unless both are Si, Ge, B or P and they share two or more N, O or C neighbours. A bond is listed as broken or made only if their distance also changes by over 0.5 Å, and a metal's contacts with metals, Si or Ge aren't listed.", "this_charge's_mean_energy_over_the_stablest_at_mid-gap_eV": {"r²SCAN": 0.0, "HSE06": 0.0}, "mean_barrier_eV": {"r²SCAN": 3.59, "r²SCAN+rVV10": 3.61, "PBEsol": 3.31, "HSE06": 3.54, "DD-PBE0": 3.55}, "methods_spread_percent_of_r²SCAN's": 8, "methods_agree_on_the_cells'_order": true, "rates": {"about": "log₁₀ of the rate a second of such a move, from each method's mean barrier, with an assumed prefactor of 10¹³ a second, no field, and the film and the charge unchanged. An error of 0.2 eV is 1.5 powers of ten at 400 °C.", "100 °C": {"r²SCAN": -35.5, "r²SCAN+rVV10": -35.8, "PBEsol": -31.7, "HSE06": -34.8, "DD-PBE0": -34.9, "r²SCAN's_slowest_and_fastest_cells": [-37.1, -34.0]}, "400 °C": {"r²SCAN": -13.9, "r²SCAN+rVV10": -14.0, "PBEsol": -11.8, "HSE06": -13.5, "DD-PBE0": -13.6, "r²SCAN's_slowest_and_fastest_cells": [-14.7, -13.1]}}, "by_cell": {"cell 1": {"search": "5 paths that a learned potential proposed, 184 pulls and 6 bands met 103 sites and 23 converged saddles, in 9,590 force calls, of which the last 4,829 gained little or nothing.", "barrier_eV": {"r²SCAN": 3.71, "r²SCAN+rVV10": 3.72, "PBEsol": 3.42, "HSE06": 3.66, "DD-PBE0": 3.66}, "r²SCAN": {"lowest_site": {"film's_bonds_changed": {"broken": {"Ca–O": 8, "Mg–O": 2}, "made": {"Ca–O": 4, "Mg–O": 3}}, "neighbours_Å": "O 2.22, O 2.27, O 2.35, O 2.39, O 2.49, O 2.62, O 2.63", "guest's_Bader_charge_e": 1.62, "cell's_moment_μB": 0, "film's_strain_energy_eV": 3.37, "atoms_within_3.6_Å_of_the_guest_xyz": "O -0.04 1.53 1.61; O -0.39 -2.23 0.26; O -2.30 0.19 0.47; O 1.57 -0.75 -1.64; O -0.97 0.86 -2.13; O 2.34 -0.44 1.10; O 1.79 1.73 -0.86; Mg 0.03 -0.78 -2.95; Mg -1.75 2.28 1.10; Si 2.59 0.51 -1.62; Si 0.30 1.36 3.14; Si -2.29 1.81 -1.93; Si 2.80 0.79 2.07; Ca 2.47 -2.59 -0.29"}, "highest_top": {"distance_from_the_lowest_site_Å": 3.3, "film's_bonds_changed_since_then": {"broken": {"Ca–O": 1}, "made": {"Ca–O": 2}}, "neighbours_Å": "O 2.19, O 2.25, O 2.29, O 2.32, O 2.60, O 2.66", "guest's_Bader_charge_e": 1.57, "cell's_moment_μB": 0, "film's_strain_energy_eV": 3.65, "atoms_within_3.6_Å_of_the_guest_xyz": "O -0.31 -2.11 0.51; O 1.29 1.81 -0.34; O 1.11 -0.57 -1.92; O -1.29 1.91 0.24; O 0.01 1.04 2.38; O -2.07 -0.18 1.66; Si -1.46 1.31 1.82; Mg 2.69 0.25 -0.89; Si 0.12 2.90 0.06; Si 0.24 -1.78 -2.57; Ca -0.31 -1.35 2.86; O -1.29 -1.28 -2.68; O 1.88 -1.39 2.26; Si 0.63 -3.25 -0.13; Ca -2.61 -2.04 0.53; O 2.18 -2.78 -0.04"}, "hops": [{"top_eV": 3.71, "neighbours_at_the_top_Å": "O 2.19, O 2.25, O 2.29, O 2.32, O 2.60, O 2.66", "next_site_eV": 1.32, "neighbours_there_Å": "O 2.22, O 2.26, O 2.28, O 2.35, O 2.47, O 2.59", "guest_moves_Å": 7.2, "film's_largest_move_Å": 1.8, "lesser_sites_passed": 2}, {"top_eV": 2.91, "neighbours_at_the_top_Å": "O 2.16, O 2.21, O 2.39, O 2.45, O 2.47, O 2.85", "next_site_eV": 0.05, "neighbours_there_Å": "O 2.27, O 2.37, O 2.39, O 2.46, O 2.57, O 2.74", "guest_moves_Å": 4.0, "film's_largest_move_Å": 2.8, "lesser_sites_passed": 1}, {"top_eV": 3.32, "neighbours_at_the_top_Å": "O 2.14, O 2.21, O 2.28, O 2.33, O 2.91, O 2.92", "next_site_eV": 1.61, "neighbours_there_Å": "O 2.31, O 2.32, O 2.32, O 2.36, O 2.41, O 2.42, O 2.58", "guest_moves_Å": 4.0, "film's_largest_move_Å": 1.8}], "film's_bonds_changed_at_the_end": {"broken": {"Ca–O": 3, "Mg–O": 3}, "made": {"Ca–O": 5, "Mg–O": 2, "Si–O": 1}}, "lasting_change_in_the_film_eV": -0.64}}, "cell 2": {"search": "11 paths that a learned potential proposed, 557 pulls (69 of them drawing together atoms of the film that had lost a bond) and 10 bands met 235 sites and 67 converged saddles, in 26,340 force calls, of which the last 7,878 gained little or nothing. It had gone on from a lower site that was found after it first ended.", "barrier_eV": {"r²SCAN": 3.48, "r²SCAN+rVV10": 3.49, "PBEsol": 3.2, "HSE06": 3.42, "DD-PBE0": 3.43}, "r²SCAN": {"lowest_site": {"film's_bonds_changed": {"broken": {"Ca–O": 20, "Mg–O": 9, "Si–O": 3}, "made": {"Ca–O": 21, "Mg–O": 12, "Si–O": 2}}, "neighbours_Å": "O 2.32, O 2.35, O 2.37, O 2.41, O 2.56, O 2.58, O 2.91", "guest's_Bader_charge_e": 1.63, "cell's_moment_μB": 0, "film's_strain_energy_eV": 2.6, "atoms_within_3.6_Å_of_the_guest_xyz": "O 1.67 1.26 0.99; O 0.24 -0.69 -2.24; O 1.14 -1.94 0.75; O -1.81 1.58 0.21; O -0.01 2.04 -1.56; O -2.13 -1.01 -1.06; O -1.21 -1.80 1.94; Si -1.58 2.31 -1.22; Si -1.33 -1.18 -2.49; Si -0.12 -2.84 1.20; Mg -3.28 0.18 0.36; Mg 1.26 3.07 -0.36; Mg 0.61 1.16 -3.26; Si 2.16 1.24 2.51; Ca 2.31 -2.40 -1.28"}, "highest_top": {"distance_from_the_lowest_site_Å": 5.0, "film's_bonds_changed_since_then": {"broken": {"Ca–O": 16, "Mg–O": 7, "Si–O": 2}, "made": {"Ca–O": 9, "Mg–O": 8, "Si–O": 2}}, "neighbours_Å": "O 2.18, O 2.33, O 2.35, O 2.36, O 2.41, O 2.68, Mg 2.71, Mg 2.76", "guest's_Bader_charge_e": 1.61, "cell's_moment_μB": 0, "film's_strain_energy_eV": 4.82, "atoms_within_3.6_Å_of_the_guest_xyz": "O -0.12 -1.37 -1.69; O 1.80 1.11 -0.98; O -0.11 -1.20 2.02; O 0.24 1.95 1.31; O -1.27 1.77 -1.01; O -2.29 -1.29 0.53; Mg 0.41 2.59 -0.69; Mg -0.08 0.61 2.69; Si -1.32 -2.12 1.46; Si -0.70 -0.51 -3.05; O -0.54 -3.13 0.33; Si -0.73 -2.88 -1.32; O 0.14 0.84 -3.28; O -2.21 -0.08 -2.59; O 2.95 1.05 1.42; Si 3.06 1.59 -0.06; Si -2.49 1.43 -1.99"}, "hops": [{"top_eV": 2.82, "top_is": "the highest point of a pull or a band, as no saddle converged", "neighbours_at_the_top_Å": "O 2.29, O 2.33, O 2.43, O 2.56, O 2.57, O 2.66, O 2.83", "next_site_eV": 0.57, "neighbours_there_Å": "O 2.28, O 2.29, O 2.33, O 2.49, O 2.58, O 2.76, O 3.02", "guest_moves_Å": 0.2, "film's_largest_move_Å": 2.3, "lesser_sites_passed": 1}, {"top_eV": 2.43, "top_is": "the highest point of a pull or a band, as no saddle converged", "neighbours_at_the_top_Å": "O 2.19, O 2.29, O 2.35, O 2.36, O 2.53, O 2.91", "next_site_eV": 0.62, "neighbours_there_Å": "O 2.27, O 2.34, O 2.40, O 2.44, O 2.49, O 2.68, O 2.82", "guest_moves_Å": 3.6, "film's_largest_move_Å": 4.4, "lesser_sites_passed": 6}, {"top_eV": 2.02, "top_is": "the highest point of a pull or a band, as no saddle converged", "neighbours_at_the_top_Å": "O 2.26, O 2.35, O 2.40, O 2.42, O 2.49, O 2.70, O 2.84", "next_site_eV": 0.2, "neighbours_there_Å": "O 2.26, O 2.33, O 2.33, O 2.42, O 2.48, O 2.68, O 2.94", "guest_moves_Å": 0.1, "film's_largest_move_Å": 0.9}, {"top_eV": 2.25, "top_is": "the highest point of a pull or a band, as no saddle converged", "neighbours_at_the_top_Å": "O 2.19, O 2.25, O 2.27, O 2.35, O 2.55, O 2.89", "next_site_eV": 0.91, "neighbours_there_Å": "O 2.17, O 2.33, O 2.35, O 2.37, O 2.47", "guest_moves_Å": 0.2, "film's_largest_move_Å": 1.7}, {"top_eV": 3.48, "neighbours_at_the_top_Å": "O 2.18, O 2.33, O 2.35, O 2.36, O 2.41, O 2.68, Mg 2.71, Mg 2.76", "next_site_eV": 0.72, "neighbours_there_Å": "O 2.22, O 2.28, O 2.37, O 2.40, O 2.43, O 2.89", "guest_moves_Å": 3.8, "film's_largest_move_Å": 1.7}, {"top_eV": 2.09, "neighbours_at_the_top_Å": "O 2.17, O 2.17, O 2.32, O 2.37, O 2.44, O 2.54", "next_site_eV": 0.88, "neighbours_there_Å": "O 2.27, O 2.30, O 2.35, O 2.49, O 2.52, O 2.55, O 3.00", "guest_moves_Å": 4.3, "film's_largest_move_Å": 3.2, "lesser_sites_passed": 2}], "film's_bonds_changed_at_the_end": {"broken": {"Ca–O": 17, "Mg–O": 4, "Si–O": 2}, "made": {"Ca–O": 10, "Mg–O": 6, "Si–O": 2}}, "lasting_change_in_the_film_eV": 1.44}}}, "doubts": ["Some of these results are doubtful; see the notes after them."], "notes_on_the_results": {"doubts": ["In cell 2 the guest leaves the film damaged, so a lower way probably exists, which may be a collective one."]}, "run_times": ["further relaxations at one charge, in r²SCAN at the searches' cutoff, in our DFT code, 2 runs (111 atoms): 57 to 72 s each on one H100.", "a stretch of the search for hops, in r²SCAN at the searches' cutoff, in our DFT code, 6 runs (111 atoms): 303 to 1,361 s each on one H100.", "searches for saddles and their ends with a learned potential, and not DFT, 6 runs (111 atoms): 302 to 636 s each on one shared H100.", "saddles from proposed paths, in r²SCAN at the searches' cutoff, in our DFT code, 3 runs (111 atoms): 78 to 106 s each on one H100.", "bands that could complete a lower chain, in r²SCAN at the searches' cutoff, in our DFT code, 2 runs (111 atoms): 32 to 42 s each on one H100.", "single points in r²SCAN, with the search for lower states, in our DFT code, 8 runs (110 to 111 atoms): 97 to 313 s each on 8 vCPUs (AMD EPYC 9755).", "single points in r²SCAN, then r²SCAN+rVV10, then PBEsol, with the search for lower states, in our DFT code, 4 runs (111 atoms): 70 to 105 s each on 8 vCPUs (AMD EPYC 9755).", "single points in HSE06, then DD-PBE0, with the search for lower states, in our DFT code, 4 runs (111 atoms): 15 to 24 s each on one H100.", "relaxations of the film with the guest taken out, in r²SCAN at the searches' cutoff, in our DFT code, 3 runs (110 atoms): 281 to 347 s each on 4 vCPUs (AMD EPYC 9755)."]}